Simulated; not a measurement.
{"formula": "CsSnI3", "space_group": "Pnma", "property": "cell", "units": {"volume": "Å³ per atom", "a": "Å", "b": "Å", "c": "Å"}, "notes": ["The measured volume is a single paper's, mostly at room temperature, and other papers' can differ from it by 1 or 2%.", "A calculated cell leaves out zero-point and thermal expansion, unless its method names them.", "The starting structure is a measured one from the Crystallography Open Database, with 20 atoms in the primitive cell.", "Two forms have this group. This is the yellow one, and the black perovskite is calculated apart.", "A method without structure_from relaxed the crystal itself. Its time sums all of its runs on this crystal, with any search of magnetic orders. A method with structure_from starts from that ground state, whose runs its time leaves out, and so does one with relaxed_again_from, which then relaxes the crystal by its own method. Runs on elements and free atoms, which many crystals share, are mostly left out too. Machines differ, so like runs' times can differ severalfold. K-points are counted before symmetry."], "calculated": {"the local density approximation": [{"method": "LDA", "program": "our DFT code", "values": {"volume": 40.08, "a": 10.127, "b": 4.607, "c": 17.179}, "vCPU_hours": 0.47, "longest_run": "Our DFT code, LDA relaxation (20 atoms, 12 k-points, 7 steps): 89 s on 4 vCPUs (Intel Xeon)"}], "GGAs": [{"method": "AM05", "program": "VASP 6.6.1", "values": {"volume": 45.77, "a": 10.767, "b": 4.752, "c": 17.891}}, {"method": "BLYP", "program": "our DFT code", "values": {"volume": 53.0, "a": 11.655, "b": 4.961, "c": 18.331}, "vCPU_hours": 0.74, "longest_run": "Our DFT code, BLYP relaxation (20 atoms, 12 k-points, 10 steps): 2.4 min on 4 vCPUs (Intel Xeon)"}, {"method": "PBE", "program": "VASP 6.6.1", "values": {"volume": 47.32, "a": 10.871, "b": 4.819, "c": 18.066}}, {"method": "PBE", "program": "our DFT code", "values": {"volume": 47.31, "a": 10.873, "b": 4.818, "c": 18.059}, "vCPU_hours": 0.57, "longest_run": "Our DFT code, PBE relaxation (20 atoms, 12 k-points, 9 steps): 2.1 min on 4 vCPUs (Intel Xeon)"}, {"method": "PBEsol", "program": "our DFT code", "values": {"volume": 42.67, "a": 10.375, "b": 4.685, "c": 17.557}, "vCPU_hours": 0.33, "longest_run": "Our DFT code, PBEsol single point (20 atoms, 12 k-points, spin-polarised): 56 s on 4 vCPUs (Intel Xeon)"}, {"method": "PBEsol", "program": "VASP 6.6.1", "values": {"volume": 42.69, "a": 10.374, "b": 4.684, "c": 17.571}}, {"method": "revPBE", "program": "our DFT code", "values": {"volume": 52.31, "a": 11.584, "b": 4.914, "c": 18.377}, "vCPU_hours": 0.96, "longest_run": "Our DFT code, revPBE relaxation (20 atoms, 12 k-points, 10 steps): 2.4 min on 4 vCPUs (Intel Xeon)"}, {"method": "RPBE", "program": "our DFT code", "values": {"volume": 53.49, "a": 11.721, "b": 4.945, "c": 18.457}, "vCPU_hours": 0.64, "longest_run": "Our DFT code, RPBE relaxation (20 atoms, 12 k-points, 10 steps): 2.2 min on 4 vCPUs (Intel Xeon)"}], "GGAs with dispersion forces": [{"method": "BEEF-vdW", "program": "VASP 6.6.1", "values": {"volume": 49.03, "a": 10.941, "b": 4.891, "c": 18.323}}, {"method": "optB86b-vdW", "program": "VASP 6.6.1", "values": {"volume": 43.29, "a": 10.394, "b": 4.717, "c": 17.657}}, {"method": "optB88-vdW", "program": "VASP 6.6.1", "values": {"volume": 44.04, "a": 10.451, "b": 4.753, "c": 17.731}}, {"method": "PBE+D3", "program": "our DFT code", "values": {"volume": 43.52, "a": 10.439, "b": 4.708, "c": 17.711}, "vCPU_hours": 0.39, "longest_run": "Our DFT code, PBE+D3 relaxation (20 atoms, 12 k-points, 6 steps): 91 s on 4 vCPUs (Intel Xeon)"}, {"method": "rev-vdW-DF2", "program": "VASP 6.6.1", "values": {"volume": 43.57, "a": 10.415, "b": 4.733, "c": 17.681}}, {"method": "revPBE+D3", "program": "our DFT code", "values": {"volume": 43.77, "a": 10.481, "b": 4.683, "c": 17.836}, "vCPU_hours": 0.36, "longest_run": "Our DFT code, revPBE+D3 relaxation (20 atoms, 12 k-points, 7 steps): 95 s on 4 vCPUs (Intel Xeon)"}, {"method": "rVV10", "program": "VASP 6.6.1", "values": {"volume": 44.12, "a": 10.447, "b": 4.77, "c": 17.707}}, {"method": "vdW-DF-cx", "program": "VASP 6.6.1", "values": {"volume": 42.76, "a": 10.361, "b": 4.685, "c": 17.616}}, {"method": "vdW-DF2", "program": "VASP 6.6.1", "values": {"volume": 48.74, "a": 10.802, "b": 4.942, "c": 18.257}}, {"method": "vdW-DF3-opt2", "program": "VASP 6.6.1", "values": {"volume": 42.94, "a": 10.355, "b": 4.713, "c": 17.598}}], "meta-GGAs": [{"method": "LAK", "program": "VASP 6.6.1", "values": {"volume": 46.81, "a": 10.604, "b": 4.878, "c": 18.102}}, {"method": "MS2", "program": "VASP 6.6.1", "values": {"volume": 45.55, "a": 10.61, "b": 4.79, "c": 17.928}}, {"method": "r²SCAN", "program": "our DFT code", "values": {"volume": 45.45, "a": 10.611, "b": 4.774, "c": 17.947}, "vCPU_hours": 0.53, "longest_run": "Our DFT code, r²SCAN single point (20 atoms, 12 k-points, spin-polarised): 85 s on 4 vCPUs (Intel Xeon)"}, {"method": "r²SCAN", "program": "VASP 6.6.1", "values": {"volume": 45.36, "a": 10.6, "b": 4.775, "c": 17.922}}, {"method": "r²SCAN", "program": "ABINIT 10.8.3", "values": {"volume": 45.52, "a": 10.626, "b": 4.775, "c": 17.944}}, {"method": "r²SCAN+D3", "program": "our DFT code", "values": {"volume": 43.99, "a": 10.462, "b": 4.73, "c": 17.782}, "vCPU_hours": 0.48, "longest_run": "Our DFT code, r²SCAN+D3 single point (20 atoms, 12 k-points, spin-polarised): 82 s on 4 vCPUs (Intel Xeon)"}, {"method": "r²SCAN+D4", "program": "our DFT code", "values": {"volume": 44.45, "a": 10.505, "b": 4.745, "c": 17.835}, "vCPU_hours": 0.59, "longest_run": "Our DFT code, r²SCAN+D4 single point (20 atoms, 12 k-points, spin-polarised): 89 s on 4 vCPUs (Intel Xeon)"}, {"method": "r²SCAN+rVV10", "program": "our DFT code", "values": {"volume": 43.35, "a": 10.393, "b": 4.711, "c": 17.707}, "vCPU_hours": 0.45, "longest_run": "Our DFT code, r²SCAN+rVV10 single point (20 atoms, 12 k-points, spin-polarised): 84 s on 4 vCPUs (Intel Xeon)"}, {"method": "SCAN", "program": "VASP 6.6.1", "values": {"volume": 44.87, "a": 10.532, "b": 4.758, "c": 17.911}}], "hybrid functionals": [{"method": "B3LYP", "program": "our DFT code", "values": {"volume": 50.86, "a": 11.448, "b": 4.901, "c": 18.129}, "vCPU_hours": 4.4, "longest_run": "Our DFT code, B3LYP relaxation (20 atoms, 8 k-points, 8 steps): 4.0 min on 32 vCPUs (Intel Xeon)"}, {"method": "HSE06", "program": "our DFT code", "notes": ["If this is a halide perovskite, that gap is far too narrow: in our tests by 0.5 eV with germanium, and in static cubic cells by 1.1 to 2.1 with tin and 1.5 with lead."], "values": {"volume": 46.31, "a": 10.777, "b": 4.788, "c": 17.95}, "vCPU_hours": 2.2, "longest_run": "Our DFT code, r²SCAN single point (20 atoms, 12 k-points, spin-polarised): 85 s on 4 vCPUs (Intel Xeon)"}, {"method": "HSE06", "program": "VASP 6.6.1", "values": {"volume": 45.91, "a": 10.637, "b": 4.781, "c": 18.055}}, {"method": "HSE06+D3", "program": "our DFT code", "values": {"volume": 41.7, "a": 10.258, "b": 4.646, "c": 17.502}, "vCPU_hours": 1.5, "longest_run": "Our DFT code, r²SCAN+rVV10 single point (20 atoms, 12 k-points, spin-polarised): 84 s on 4 vCPUs (Intel Xeon)"}, {"method": "HSEsol", "program": "our DFT code", "values": {"volume": 43.04, "a": 10.429, "b": 4.693, "c": 17.588}, "vCPU_hours": 5.5, "longest_run": "Our DFT code, HSEsol relaxation (20 atoms, 8 k-points, 6 steps): 7.2 min on 32 vCPUs (AMD EPYC)"}, {"method": "PBE0", "program": "our DFT code", "values": {"volume": 46.2, "a": 10.758, "b": 4.786, "c": 17.947}, "vCPU_hours": 2.3, "longest_run": "Our DFT code, PBE0 relaxation (20 atoms, 8 k-points, 6 steps): 1.9 min on 32 vCPUs (AMD EPYC)"}, {"method": "r²SCAN0", "program": "our DFT code", "values": {"volume": 45.05, "a": 10.547, "b": 4.764, "c": 17.93}, "vCPU_hours": 1.7, "longest_run": "Our DFT code, r²SCAN single point (20 atoms, 12 k-points, spin-polarised): 85 s on 4 vCPUs (Intel Xeon)"}, {"method": "r²SCANh", "program": "our DFT code", "values": {"volume": 45.29, "a": 10.59, "b": 4.769, "c": 17.936}, "vCPU_hours": 1.6, "longest_run": "Our DFT code, r²SCAN single point (20 atoms, 12 k-points, spin-polarised): 85 s on 4 vCPUs (Intel Xeon)"}]}, "without_a_value": [{"methods": ["revTPSS in VASP"], "why": "Our set-up doesn't run it."}, {"methods": ["r²SCAN-L in VASP"], "why": "Our set-up doesn't run it."}, {"methods": ["OFR2 in VASP"], "why": "Our set-up doesn't run it."}]}